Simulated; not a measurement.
{"material": "amorphous SiO₂/largely crystalline HfO₂ with an oxide layer of 75% Tc and 25% Na", "family": "dipole layers between amorphous silica and largely crystalline hafnia", "design": {"dopant": "Na", "codopant": "Tc", "share": 75}, "added_cations_1e14_per_cm2": {"Na": 1.81, "Tc": 5.44}, "method": "Learned potentials made this structure. NEP89 quenched the two films, and PET-MAD relaxed them, and then, with every mass set to 25 u, melted the middle of the stack at 5000 K, held it at 3200 K for 4.5 ps, cooled it to 1400 K in 9 ps and then to 100 K, and relaxed it. r²SCAN at 500 eV (PAW, Γ point, dipole correction) then relaxed it for up to 12 steps, towards 0.12 eV/Å. Atoms tagged 0 stayed where the potentials put them, and those tagged 2 moved as one body. The undoped stacks' and crystalline oxides' values were calculated beforehand in the DFT code, with the same PAW files. A threshold shift is the vacuum step of a blank, which is the same stack with a layer of HfO₂, less this stack's. In trials with Tc alone, no chain of bonds joined the silica to the hafnia in 8 of 11 cells. The shift of such a cell is that of two separate faces with the oxide between them, and not of a bonded gate stack.", "check_against_measurements": "This method missed its check: for six elements, differences between mean shifts were 0.32 V off, where 0.25 was allowed and predicting no change gives 0.44. That supports a large change's direction, and not its size. The other quantities are unchecked. No measured shift was compared for Na. No measured shift was compared for Tc.", "limits": "There is no silicon channel, gate metal or fixed charge, and the layer was put at the interface by hand. The potentials have no explicit long-range electrostatics. PET-MAD's energies favour large dipoles more than r²SCAN's do, so it probably exaggerates differences between layers. The slab's free faces can set its gap. The melt's height is fixed by an assumed volume for each oxide, which the added thickness mostly repeats.", "note": "This is one small glass. Its step scatters from glass to glass by 0.6 to 1.2 V, depending on the layer, so only the mean of many is a prediction. A state's shares are as the DFT code divides it among the atoms, and another division would give other shares.", "zero_of_the_shifts": "The blank only adds HfO₂ to HfO₂, which should shift nothing, yet its vacuum step lies 0.26 ± 0.05 V from that of the stack with no layer, for an unknown cause. So the zero of these shifts is unsure by about that much, and those from the blank were mostly more negative than the measured ones.", "left_out_of_the_mean_because": "the gap was under 0.2 eV", "r2SCAN": {"vacuum_step_hafnia_less_silica_eV": -0.892, "slab_gap_eV": 0.101, "highest_filled_state_shares": {"Si": 0.04, "O": 0.94, "Hf": 0.0, "Tc": 0.0, "Na": 0.01}, "lowest_empty_state_shares": {"Si": 0.0, "O": 0.47, "Hf": 0.03, "Tc": 0.49, "Na": 0.0}, "threshold_shift_V": 0.496, "largest_force_left_eV_per_angstrom": 0.118, "dopants": {"Na": {"effective_coordination_number": 3.8, "oxygen_bond_angstrom": 2.326, "share_of_its_oxygens_on_Si": 0.38, "share_of_its_oxygens_on_Hf": 0.25}, "Tc": {"effective_coordination_number": 4.1, "oxygen_bond_angstrom": 1.731, "share_of_its_oxygens_on_Si": 0.0, "share_of_its_oxygens_on_Hf": 0.58}}, "Si_O_Si_bridges": 47, "oxygens_on_one_Si": 2, "O_O_bonds": 0}, "structure_from_the_learned_potentials": {"cell_angstrom": [10.5, 10.5, 32.0], "elements": "Si O O Si Si Si Si O O Si Si O Si O O O O O O Si O O Si O O O O Si O Si O Si O O O O O O Si O O O Si O Si O Si Si O Si O Si Si O O Si O O O O O O O Si O Si O O O O O O O O O O Hf O O O O O O Hf Hf O Hf Hf Hf Hf O Hf O O Hf Hf Hf O O O O O O Hf Hf O O O O O O O Hf O O Hf O O O O O Hf O Hf O O O O O O O Hf O Hf O Hf Hf O O O Hf O Hf Hf O O O O Tc O O Tc Tc O O O O O O O Tc O Na Tc O Na O O O O Tc O O O", "tags": "111001111100101010001101100110101000101010111000011100101001101101110101111211211211111112111211211121221121112122111221211122121221121121112211111111111111111111111111111111", "positions_angstrom": [[0.35, 0.787, 12.991], [4.169, 4.274, 10.706], [3.27, 8.014, 11.416], [3.596, 3.694, 6.506], [5.059, 10.08, 8.326], [7.412, 4.663, 12.042], [2.032, 5.478, 13.938], [9.882, 10.245, 12.19], [10.054, 2.205, 12.984], [1.829, 7.299, 11.559], [6.963, 6.134, 8.093], [6.933, 4.547, 8.384], [9.903, 9.32, 10.879], [4.485, 0.013, 5.116], [5.957, 4.239, 12.648], [4.47, 0.942, 7.63], [1.738, 1.029, 12.107], [0.477, 1.61, 7.773], [4.698, 9.013, 7.178], [1.615, 8.083, 6.965], [5.278, 3.924, 17.435], [10.206, 5.807, 9.229], [4.222, 6.594, 6.459], [0.068, 4.102, 11.229], [7.733, 3.754, 10.711], [10.227, 4.294, 7.115], [6.672, 10.283, 8.492], [4.434, 9.095, 11.174], [3.919, 2.482, 12.585], [5.058, 1.201, 6.113], [8.677, 4.403, 13.022], [3.952, 9.093, 5.714], [10.015, 10.319, 9.593], [4.401, 7.62, 5.178], [2.312, 8.982, 5.756], [0.42, 6.954, 6.892], [1.595, 6.838, 13.109], [8.428, 6.353, 7.391], [4.237, 3.122, 9.542], [5.656, 6.439, 7.201], [3.434, 4.99, 13.224], [4.059, 3.789, 8.054], [3.251, 1.328, 11.65], [3.317, 1.876, 10.106], [7.156, 3.238, 9.294], [4.502, 2.638, 5.662], [7.608, 0.792, 7.594], [0.862, 3.185, 7.59], [8.03, 2.126, 8.465], [7.168, 7.598, 10.863], [0.661, 8.285, 11.011], [0.782, 4.9, 10.05], [9.959, 5.845, 7.632], [2.048, 3.235, 6.49], [8.513, 8.486, 10.836], [10.395, 0.1, 8.027], [6.82, 7.114, 9.36], [1.39, 3.783, 9.017], [3.802, 5.15, 5.858], [4.338, 9.582, 9.636], [4.123, 10.476, 11.981], [8.996, 0.065, 7.164], [4.324, 7.9, 14.043], [4.372, 4.033, 12.324], [0.916, 9.347, 7.766], [10.166, 3.782, 12.768], [5.742, 2.511, 9.573], [5.91, 8.474, 11.438], [6.688, 1.162, 6.278], [1.855, 5.954, 10.636], [2.917, 7.122, 7.374], [7.374, 6.251, 11.726], [3.271, 7.792, 23.23], [8.617, 1.806, 19.866], [4.471, 8.454, 21.118], [6.768, 0.161, 26.884], [2.591, 5.982, 17.502], [1.718, 10.215, 19.997], [8.698, 5.938, 25.244], [9.079, 7.46, 23.016], [8.155, 5.079, 19.876], [9.962, 3.897, 24.503], [1.519, 0.925, 17.292], [5.797, 8.566, 19.552], [8.04, 3.441, 21.177], [3.905, 5.393, 19.049], [2.626, 9.312, 21.654], [6.155, 5.205, 18.887], [0.276, 2.282, 23.542], [5.295, 5.738, 25.754], [8.326, 4.992, 22.442], [5.622, 2.229, 23.988], [6.131, 6.374, 20.852], [3.608, 9.329, 25.712], [4.918, 6.915, 22.381], [10.297, 5.85, 23.914], [7.634, 7.516, 24.538], [4.336, 2.64, 22.511], [6.613, 1.697, 18.529], [0.39, 5.79, 21.858], [6.68, 4.739, 26.728], [7.062, 6.348, 14.891], [0.4, 7.438, 25.008], [5.528, 9.78, 25.694], [2.739, 4.286, 20.455], [6.43, 8.358, 23.063], [7.442, 2.604, 24.794], [6.822, 1.933, 22.18], [10.131, 2.978, 17.122], [6.012, 6.096, 23.93], [2.019, 2.401, 24.629], [3.491, 2.592, 19.867], [2.772, 0.472, 24.457], [6.093, 7.808, 25.864], [0.818, 8.363, 22.039], [8.125, 6.626, 21.181], [1.683, 3.448, 22.137], [6.413, 0.193, 24.077], [4.654, 4.024, 24.731], [3.691, 0.033, 22.804], [3.541, 6.469, 26.256], [2.954, 4.032, 23.59], [9.706, 2.429, 21.886], [10.267, 0.712, 20.771], [8.576, 9.195, 25.155], [9.92, 0.729, 24.599], [9.058, 10.23, 22.135], [8.932, 2.325, 26.834], [5.898, 9.112, 15.861], [1.868, 5.564, 24.222], [4.488, 1.215, 25.28], [2.381, 9.565, 18.144], [5.835, 0.089, 20.595], [8.21, 0.853, 25.715], [1.3, 5.474, 19.441], [10.246, 9.285, 23.756], [8.334, 3.98, 25.929], [4.184, 9.257, 18.545], [3.79, 2.929, 15.289], [3.686, 5.25, 21.978], [2.491, 7.596, 25.012], [1.486, 9.528, 24.76], [5.152, 1.982, 20.735], [7.052, 10.082, 22.12], [8.719, 7.712, 16.635], [6.327, 1.989, 15.604], [0.742, 2.414, 19.578], [2.185, 5.721, 15.535], [1.038, 2.512, 17.873], [7.583, 5.054, 17.346], [8.576, 0.921, 16.806], [4.425, 8.336, 15.656], [4.964, 2.501, 16.447], [1.741, 7.75, 17.762], [9.572, 10.323, 19.083], [9.805, 7.426, 19.894], [2.182, 3.773, 17.545], [7.502, 8.574, 20.748], [2.391, 7.588, 20.296], [9.596, 5.401, 15.49], [8.224, 6.152, 16.111], [0.87, 4.364, 13.684], [2.66, 0.936, 14.869], [8.001, 0.648, 18.366], [6.131, 3.64, 20.328], [9.623, 9.632, 15.536], [1.05, 0.458, 22.572], [4.254, 1.188, 17.286], [6.239, 7.083, 18.378], [0.652, 0.265, 14.441], [0.795, 6.94, 20.586], [3.097, 9.449, 15.997], [4.262, 6.905, 16.673], [7.137, 9.65, 18.282]]}, "structure_after_r2SCAN": {"cell_angstrom": [10.5, 10.5, 32.0], "elements": "Si O O Si Si Si Si O O Si Si O Si O O O O O O Si O O Si O O O O Si O Si O Si O O O O O O Si O O O Si O Si O Si Si O Si O Si Si O O Si O O O O O O O Si O Si O O O O O O O O O O Hf O O O O O O Hf Hf O Hf Hf Hf Hf O Hf O O Hf Hf Hf O O O O O O Hf Hf O O O O O O O Hf O O Hf O O O O O Hf O Hf O O O O O O O Hf O Hf O Hf Hf O O O Hf O Hf Hf O O O O Tc O O Tc Tc O O O O O O O Tc O Na Tc O Na O O O O Tc O O O", "tags": "111001111100101010001101100110101000101010111000011100101001101101110101111211211211111112111211211121221121112122111221211122121221121121112211111111111111111111111111111111", "positions_angstrom": [[0.457, 0.842, 12.933], [4.22, 4.3, 10.688], [3.349, 8.041, 11.439], [3.596, 3.694, 6.506], [5.059, 10.08, 8.326], [7.482, 4.668, 12.03], [2.11, 5.547, 13.883], [9.961, 10.258, 12.215], [10.153, 2.258, 12.897], [1.9, 7.337, 11.474], [6.963, 6.134, 8.093], [6.933, 4.547, 8.384], [9.957, 9.345, 10.882], [4.485, 0.013, 5.116], [6.022, 4.227, 12.636], [4.47, 0.942, 7.63], [1.801, 1.033, 11.994], [0.477, 1.61, 7.773], [4.698, 9.013, 7.178], [1.615, 8.083, 6.965], [5.717, 4.346, 17.235], [10.208, 5.811, 9.229], [4.222, 6.594, 6.459], [0.203, 4.259, 11.297], [7.811, 3.768, 10.7], [10.227, 4.294, 7.115], [6.672, 10.283, 8.492], [4.506, 9.121, 11.169], [3.929, 2.51, 12.572], [5.058, 1.201, 6.113], [8.741, 4.418, 13.032], [3.952, 9.093, 5.714], [10.022, 10.345, 9.6], [4.401, 7.62, 5.178], [2.312, 8.982, 5.756], [0.42, 6.954, 6.892], [1.619, 6.832, 12.998], [8.428, 6.353, 7.391], [4.284, 3.145, 9.526], [5.656, 6.439, 7.201], [3.501, 5.032, 13.176], [4.059, 3.789, 8.054], [3.32, 1.345, 11.591], [3.362, 1.904, 10.066], [7.19, 3.249, 9.296], [4.502, 2.638, 5.662], [7.608, 0.792, 7.594], [0.862, 3.185, 7.59], [8.03, 2.126, 8.465], [7.231, 7.604, 10.852], [0.743, 8.347, 10.96], [0.844, 4.958, 10.019], [9.959, 5.845, 7.632], [2.048, 3.235, 6.49], [8.588, 8.476, 10.867], [10.395, 0.1, 8.027], [6.86, 7.116, 9.36], [1.39, 3.783, 9.017], [3.802, 5.15, 5.858], [4.338, 9.581, 9.633], [4.221, 10.528, 11.949], [8.996, 0.065, 7.164], [4.664, 8.393, 13.801], [4.434, 4.054, 12.296], [0.916, 9.347, 7.766], [10.258, 3.848, 12.792], [5.78, 2.527, 9.6], [5.99, 8.515, 11.397], [6.688, 1.162, 6.278], [1.949, 6.039, 10.491], [2.917, 7.122, 7.374], [7.417, 6.257, 11.726], [3.772, 8.208, 22.99], [9.116, 2.24, 19.673], [4.991, 8.868, 20.863], [7.278, 0.581, 26.662], [3.02, 6.444, 17.269], [2.205, 10.653, 19.781], [9.208, 6.358, 25.022], [9.593, 7.884, 22.804], [8.684, 5.525, 19.654], [10.472, 4.317, 24.281], [1.966, 1.426, 17.059], [6.267, 9.088, 19.252], [8.557, 3.878, 20.962], [4.333, 5.855, 18.838], [3.174, 9.726, 21.426], [6.63, 5.626, 18.673], [0.783, 2.701, 23.324], [5.806, 6.158, 25.532], [8.878, 5.418, 22.229], [6.129, 2.659, 23.777], [6.643, 6.71, 20.678], [4.118, 9.749, 25.49], [5.444, 7.335, 22.152], [10.8, 6.257, 23.711], [8.145, 7.936, 24.316], [4.822, 3.037, 22.315], [7.125, 2.218, 18.323], [0.885, 6.275, 21.648], [7.19, 5.159, 26.506], [7.195, 6.918, 14.809], [0.91, 7.859, 24.786], [6.038, 10.2, 25.472], [3.236, 4.729, 20.256], [6.948, 8.774, 22.83], [7.952, 3.024, 24.573], [7.332, 2.369, 21.966], [10.621, 3.553, 16.927], [6.519, 6.519, 23.709], [2.53, 2.821, 24.407], [3.99, 3.048, 19.707], [3.282, 0.893, 24.235], [6.604, 8.228, 25.642], [1.328, 8.799, 21.785], [8.609, 7.054, 20.958], [2.163, 3.914, 21.922], [6.923, 0.613, 23.855], [5.164, 4.445, 24.509], [4.21, 0.433, 22.587], [4.052, 6.889, 26.034], [3.461, 4.447, 23.387], [10.218, 2.857, 21.674], [10.77, 1.132, 20.552], [9.087, 9.615, 24.934], [10.431, 1.149, 24.377], [9.56, 10.632, 21.904], [9.443, 2.745, 26.612], [6.322, 9.559, 15.593], [2.379, 5.984, 24.0], [4.998, 1.635, 25.059], [2.788, 10.022, 17.888], [6.329, 0.548, 20.364], [8.72, 1.274, 25.493], [1.73, 5.935, 19.282], [10.747, 9.71, 23.556], [8.844, 4.4, 25.707], [4.571, 9.62, 18.292], [4.109, 3.177, 15.263], [4.197, 5.662, 21.772], [3.002, 8.017, 24.79], [1.997, 9.948, 24.538], [5.668, 2.441, 20.53], [7.549, 10.505, 21.885], [8.982, 8.194, 16.516], [6.677, 2.289, 15.469], [1.215, 2.857, 19.379], [2.393, 5.94, 15.437], [1.492, 2.991, 17.678], [8.052, 5.486, 17.116], [9.093, 1.484, 16.611], [4.832, 8.818, 15.401], [5.366, 2.846, 16.364], [2.146, 8.194, 17.526], [10.053, 10.784, 18.838], [10.297, 7.925, 19.691], [2.7, 4.209, 17.49], [7.946, 8.993, 20.506], [2.86, 8.046, 20.042], [9.817, 6.09, 15.035], [8.492, 6.683, 15.881], [0.959, 4.377, 13.777], [2.793, 1.395, 14.614], [8.494, 1.148, 18.145], [6.643, 4.1, 20.14], [9.492, 10.046, 15.251], [1.564, 0.897, 22.354], [4.735, 1.614, 17.367], [6.648, 7.506, 18.187], [0.828, 0.42, 14.399], [1.282, 7.386, 20.368], [3.542, 9.961, 15.766], [4.622, 7.348, 16.37], [7.582, 10.169, 18.005]]}, "run_times": ["melt and quench of 2 cells with the learned potential PET-MAD, 64 runs (174 atoms): 2,402 to 5,936 s each on 4 vCPUs (AMD EPYC, Intel Xeon).", "r²SCAN relaxation, 128 runs (174 atoms): 200 to 1,229 s each on 16 vCPUs (AMD EPYC, Intel Xeon).", "HSE06 single point, 3 runs (174 atoms): 1,116 to 1,695 s each on 16 vCPUs (Intel Xeon)."]}